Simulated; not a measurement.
{"formula": "LaNiSb2", "space_group": "I4/mmm", "property": "Bader charges", "method": {"name": "r²SCAN, with Bader's analysis of the density", "program": "our DFT code", "known_error": "In our tests on over 100 crystals, our DFT code's and VASP's mean charges of an element differed by 0.01 e in the median, and by about 0.3 e at most, in perchlorates, where our DFT code's match a calculation with all the electrons."}, "notes": ["A Bader charge is not an oxidation state: in a salt it's usually smaller, and in an alloy it also counts how the atoms share the space.", "Our own script averages the atoms' charges, and gives any maximum of the density on a bond between two like atoms of a non-metal or metalloid to those atoms.", "Electrons between the atoms, as in an electride, count as an atom's unless the density has a maximum there.", "The values leave out spin–orbit coupling."], "caution": "The crystal's structure or ground state is in some doubt; see the notes after the results.", "values": {"mean_charges_e": {"La": 1.53, "Ni": -0.32, "Sb": -0.61}, "mean_basin_volumes_Å3": {"La": 22.7, "Ni": 14.7, "Sb": 30.6}}, "structure": {"cell": {"a": 4.431, "c": 20.099}, "sites": [["La", "4e", 0, 0, 0.1284], ["Ni", "4d", 0, 0.5, 0.25], ["Sb", "4c", 0, 0.5, 0], ["Sb", "4e", 0, 0, 0.3117]], "relaxed_in": "r²SCAN", "starting_structure": "a calculated one from the Alexandria database"}, "ground_state": {"method": "r²SCAN", "program": "our DFT code", "energy_above_hull_meV_per_atom": 54, "magnetic_order": "none"}, "notes_on_the_results": {"notes": ["The remaining notes are on the crystal's structure and ground state.", "Another structure of this formula, one from the Materials Project in space group P4/nmm, lies 10 meV per atom below the crystal."]}, "run_times": {"this_property": ["Our DFT code, r²SCAN single point with Bader charges (8 atoms, 512 k-points): 29 s on 4 vCPUs (AMD EPYC)."]}}